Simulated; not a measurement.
{"formula": "HfRhCu", "space_group": "Cmcm", "property": "plasma frequency and Fermi velocity", "method": {"name": "r²SCAN", "program": "The DFT code and BoltzTraP2 26.3.1", "known_error": "In our tests on 28 metals, its plasma frequencies missed the measured ones by 13% in the median and were mostly too high, most of all in the magnets Fe and FeSn, at 1.7 and 2.6 times the measured."}, "notes": ["BoltzTraP2 interpolated the bands from 6762 irreducible k-points. The sums over the Fermi surface are at 300 K, without spin–orbit coupling. The plasma frequency is Drude's, unscreened. All electrons are taken to have one mean free path λ, which isn't calculated. Correlations that make electrons heavier are left out."], "structure": {"cell": {"a": 4.201, "b": 8.947, "c": 5.045}, "sites": [["Hf", "4c", 0, 0.2909, 0.25], ["Rh", "4c", 0, 0.6013, 0.25], ["Cu", "4a", 0, 0, 0]], "relaxed_in": "r²SCAN", "starting_structure": "a calculated one from the Alexandria database"}, "values": {"plasma_frequency_eV": 4.15, "rms_fermi_velocity_1e5_m_per_s": 4.03, "resistivity_times_mean_free_path_1e-16_ohm_m2": 13.0, "lowest_plasma_frequency_eV": 3.71, "highest_plasma_frequency_eV": 4.58, "resistivity_times_mean_free_path_along_best_axis_1e-16_ohm_m2": 11.6, "resistivity_times_mean_free_path_along_worst_axis_1e-16_ohm_m2": 15.1}, "ground_state": {"method": "r²SCAN", "program": "dft", "energy_above_hull_meV_per_atom": 34, "magnetic_order": "none"}, "notes_on_the_results": {"notes": ["The plasma frequency is 4.58 eV along a, 4.11 along c and 3.71 along b, with a root mean square of 4.15. On their own k-mesh, these sums have 0.64 states per eV and atom at the Fermi level.", "The resistivity times λ is 11.6 × 10⁻¹⁶ Ω m² along a, 12.9 along c and 15.1 along b, with a harmonic mean of 13.0."]}, "run_times": {"this_property": ["r²SCAN single point with band energies, 5 runs (6 atoms, 480 k-points): from 24 s (bands at 156 k-points) to 45 s (bands at 320 k-points) on 4 vCPUs, summing to 2.8 min.", "r²SCAN single point with band energies, 9 runs (6 atoms, 480 k-points): from 11 s (bands at 372 k-points) to 19 s (bands at 1,352 k-points) on 16 vCPUs (AMD EPYC), summing to 2.4 min.", "BoltzTraP2, band interpolation and Boltzmann transport, 4 runs (6 atoms, 5 bands): from 7 s (156 irreducible k-points) to 47 s (2,443 irreducible k-points) on 4 vCPUs (AMD EPYC), summing to 74 s.", "BoltzTraP2, band interpolation and Boltzmann transport (6 atoms, 5 bands, 6,762 irreducible k-points): 2.3 min on 32 vCPUs (AMD EPYC).", "Together these used 2.1 vCPU-hours."]}}